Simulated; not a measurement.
{"formula": "C12H16Cl2CuN4O2", "space_group": "P-1", "property": "effective masses", "method": {"name": "r²SCAN+rVV10 without spin–orbit coupling or phonons, as the bare bands' conductivity masses, averaged over each edge's carriers at 300 K", "program": "The DFT code and BoltzTraP2 26.3.1"}, "notes": ["A carrier's mass is the harmonic mean over directions.", "The distance to the next band is the least at one k-point, among the states within 0.1 eV of the edge.", "The moments are held in their order, which a real crystal may have lost at 300 K. Another order, even of nearly the same energy, can halve or double a heavy mass.", "Values are capped at 50 mₑ. A heavier mass is only rough, and the interpolation's noise can make it far too light.", "The remaining notes are on the crystal's structure and ground state.", "r²SCAN binds monovalent Cu in halides too weakly against divalent Cu and the metal, by 0.3 to 0.5 eV for each Cu atom in our tests against measurement. So it makes the real CuCl, CuBr and CuI unstable, and halides with less Cu too stable.", "Without a U, the gap in r²SCAN+rVV10 of a compound with moments on an open d shell can be several times too narrow.", "r²SCAN+rVV10 can choose the wrong magnetic order, or give one to a crystal that really has none."], "caution": "Some of these results are doubtful; see the notes after them.", "structure": {"cell": {"a": 3.726, "b": 7.878, "c": 12.184, "alpha": 89.2, "beta": 85.2, "gamma": 86.1}, "sites": [["N", "2i", 0.0066, 0.1667, 0.8741], ["N", "2i", 0.0591, 0.6016, 0.2979], ["H", "2i", 0.0926, 0.5771, 0.8102], ["H", "2i", 0.0798, 0.6266, 0.5101], ["H", "2i", 0.1389, 1.015, 0.2315], ["H", "2i", 0.1504, 0.3671, 0.966], ["H", "2i", 0.2131, 0.8755, 0.6193], ["H", "2i", 0.3459, 0.1281, 0.4456], ["H", "2i", 0.5247, 0.7017, 0.6428], ["H", "2i", 0.4736, 0.3879, 0.5527], ["Cu", "1a", 0, 0, 0], ["C", "2i", 0.0392, 0.4447, 0.8001], ["C", "2i", 0.0717, 0.331, 0.8867], ["C", "2i", 0.0835, 0.8831, 0.2225], ["C", "2i", 0.1181, 0.7641, 0.3086], ["C", "2i", 0.3131, 0.699, 0.4856], ["C", "2i", 0.4337, 0.793, 0.581], ["O", "2i", 0.2177, 0.8237, 0.4026], ["Cl", "2i", 0.4279, 0.8233, 0.905]], "relaxed_in": "r²SCAN+rVV10", "starting_structure": "a measured one from the Crystallography Open Database"}, "values": {"electron_mass_mₑ": "over 50", "electron_masses_by_direction_mₑ": {"along b": 21, "at 4° from a": "over 50", "normal to the ab plane": "over 50"}, "electron_density_of_states_mass_mₑ": 15, "effective_density_of_conduction_states_at_300_K_per_cm3": 1.5e+21, "distance_to_the_next_conduction_band_of_its_spin_eV": 1.03, "hole_mass_mₑ": 16, "hole_masses_by_direction_mₑ": {"at 15° from b": 8.5, "at 16° from the normal to the bc plane": 14, "normal to the ab plane": "over 50"}, "hole_density_of_states_mass_mₑ": 8.4, "effective_density_of_valence_states_at_300_K_per_cm3": 6.1e+20, "distance_to_the_next_valence_band_of_its_spin_eV": 0.18}, "ground_state": {"method": "r²SCAN+rVV10", "program": "dft", "energy_above_hull_meV_per_atom": 253, "magnetic_order": "antiferromagnetic"}, "notes_on_the_results": {"notes": ["Electrons: 20.6 mₑ along b, 270 at 4° from a and 8600 normal to the ab plane, with a harmonic mean of 57. Their density-of-states mass, with all bands and valleys, is 15.0 mₑ. At the edge's own wavevector, the next band of its spin lies 1.16 eV higher. Among the states within 0.1 eV of the edge, that vertical distance falls to about 1.03 eV.", "Holes: 8.51 mₑ at 15° from b, 14.1 at 16° from the normal to the bc plane and 880 normal to the ab plane, with a harmonic mean of 15.8. Their density-of-states mass, with all bands and valleys, is 8.39 mₑ. At the edge's own wavevector, the next band of its spin lies 0.21 eV lower. Among the states within 0.1 eV of the edge, that vertical distance falls to about 0.18 eV.", "HSE06 puts a band edge in another valley, so the masses may differ from these.", "The gap of these bands, 1.50 eV, is well under HSE06's, 3.36, but HSE06 can overstate the gaps of such compounds, so either may be the nearer.", "The magnetic cell is twice as large as the crystal's primitive cell. That folds the bands, so the next band can be the same one, brought from another wavevector."], "on_the_method": {"known_error": "We have no test on magnets or on crystals of molecules or on bands as narrow as its electrons' and holes', whose masses depend strongly on the functional, and whose real carriers often hop as small polarons."}}, "run_times": {"this_property": ["r²SCAN+rVV10 single point with band energies, 5 runs (74 atoms, 72 k-points, spin-polarised): from 35 s (bands at 2 k-points) to 3.1 min (bands at 320 k-points) on 16 vCPUs (AMD EPYC), summing to 9.9 min.", "BoltzTraP2, band interpolation and Boltzmann transport (74 atoms, 8 bands, 204 irreducible k-points): 2 s on 4 vCPUs (Intel Xeon).", "Together these used 2.6 vCPU-hours."]}}